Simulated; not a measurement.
{"formula": "Nd2(C2O4)(HPO3)2·4H2O", "space_group": "P-1", "property": "elastic stiffness", "method": {"name": "r²SCAN, from the stresses under strains of about 1% with the atoms relaxed, at 0 K", "program": "our DFT code", "known_error": "In our tests of r²SCAN on semiconductors and insulators without moments, the bulk modulus was typically 6% from the measured one (167 crystals), and the shear modulus 4%, mostly too high (57)."}, "notes": ["The constants are the independent ones, in Voigt's notation, with x along a and y in the plane of a and b.", "The first three moduli are a polycrystal's, as Hill's means of Reuss's and Voigt's bounds, and they give the sound speeds and the Debye temperature. The hydrostatic bulk modulus is a single crystal's, in the limit of zero pressure. The minimum conductivity is Cahill's estimate of what vibrations alone would carry in the same solid fully disordered, at high temperature, and isn't the crystal's.", "An elastically stable crystal can still have unstable vibrations.", "With 4f held in the core, any softening from those electrons' order or their response to a strain is left out. In our tests on 19 such crystals of trivalent lanthanides, eight of them elements, the bulk modulus was typically 4% from the measured one.", "The remaining notes are on the crystal's structure and ground state.", "Nd is calculated as trivalent, with its 4f electrons held in the core, so their moment and levels are left out. Its PAW file is pslibrary's, regenerated with an added f projector that was set by agreement with VASP.", "The gap in r²SCAN is usually too narrow, but the 4f levels that are left out, above all Pr's and Tb's, can really lie inside a wide gap, and make the real one narrower still."], "caution": "Some of these results are doubtful; see the notes after them.", "values": {"bulk_modulus_GPa": 39.9, "shear_modulus_GPa": 20.0, "young_modulus_GPa": 51.4, "poisson_ratio": 0.29, "elastically_stable": true, "elastic_constants_GPa": {"C11": 107, "C12": 22.4, "C13": 24.6, "C22": 111, "C23": 28.7, "C33": 57.7, "C44": 15.3, "C55": 14.0, "C66": 21.9, "C14": -0.8, "C15": 6.6, "C16": -8.2, "C24": 7.2, "C25": 4.1, "C26": -12.9, "C34": 5.3, "C35": 12.1, "C36": -3.5, "C45": -2.8, "C46": 0.7, "C56": 1.5}, "density_g_per_cm3": 3.02, "hydrostatic_bulk_modulus_GPa": 32.3, "bulk_modulus_bounds_GPa": [32.3, 47.5], "shear_modulus_bounds_GPa": [16.4, 23.6], "universal_anisotropy_index": 2.7, "bulk_over_shear_modulus": 2.0, "young_moduli_along_x_y_z_GPa": [93.2, 88.9, 36.8], "linear_compressibilities_along_x_y_z_per_TPa": [5.99, 5.99, 19.0], "longitudinal_sound_speed_km_per_s": 4.69, "transverse_sound_speed_km_per_s": 2.57, "mean_sound_speed_km_per_s": 2.87, "debye_temperature_K": 382, "minimum_lattice_thermal_conductivity_W_per_m_K": 1.1}, "structure": {"cell": {"a": 6.652, "b": 7.042, "c": 7.626, "alpha": 110.03, "beta": 94.66, "gamma": 90.2}, "sites": [["Nd", "2i", 0.1308, 0.2245, 0.4358], ["H", "2i", 0.1745, 0.5182, 0.8327], ["H", "2i", 0.2862, 0.332, 0.8677], ["H", "2i", 0.386, 0.7137, 0.3024], ["H", "2i", 0.5565, 0.16, 0.9382], ["H", "2i", 0.5316, 0.7623, 0.87], ["C", "2i", 0.0676, 0.9115, 0.0011], ["P", "2i", 0.3282, 0.7476, 0.4824], ["O", "2i", 0.0606, 0.7609, 0.8528], ["O", "2i", 0.1743, 0.9316, 0.1495], ["O", "2i", 0.1811, 0.5742, 0.4705], ["O", "2i", 0.2016, 0.9389, 0.5384], ["O", "2i", 0.2054, 0.3759, 0.7755], ["O", "2i", 0.4384, 0.221, 0.9987], ["O", "2i", 0.4811, 0.2357, 0.3895]], "relaxed_in": "r²SCAN", "starting_structure": "a measured one from the Crystallography Open Database"}, "ground_state": {"method": "r²SCAN", "program": "our DFT code", "energy_above_hull_meV_per_atom": 114, "magnetic_order_without_4f_moments": "none"}, "notes_on_the_results": {"notes": ["The crystal is so anisotropic that its polycrystal's moduli are only a rough guide."]}, "run_times": {"this_property": ["Our DFT code, r²SCAN relaxation in a fixed cell for the elastic constants, 13 runs (30 atoms, 60 k-points): from 12 s (1 step) to 31 s (8 steps) on 16 vCPUs (AMD EPYC), summing to 5.7 min."]}}